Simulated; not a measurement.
{"formula": "Cs2PtSb2", "space_group": "Cmcm", "property": "relaxed structure and formation energy", "method": {"name": "r²SCAN+rVV10", "program": "our DFT code", "known_error": "On compounds with a large volume per atom in our tests, it missed measured formation enthalpies by 0.06 eV per atom and volumes by 1.7% on average. Its competing phases and elements may have used one too. Put on one zero, their energies agreed within 0.13 meV per atom in nine of ten, but about one magnetic run in fifty ended in another state."}, "notes": ["A learned potential took the relaxation's first steps, and DFT finished it. No distortion of lower symmetry was looked for, except any that an order of spins or orbitals brings, so the crystal may be unstable against one.", "The values with spin–orbit coupling rest on a further run, with no atom moved. All the others leave it out. In our tests on six compounds, our DFT code and VASP differed by 0.01 eV per atom on average in the coupling's effect on the formation energy.", "The hull is built from a list of measured and predicted phases of these elements, in the same method. Most of those were relaxed by a learned potential and then loosely by DFT, which in a few left the potential's cell as it was.", "In our tests the cohesive energies of 22 transition metals missed by 0.4 eV per atom on average, and a compound carries its elements' errors in proportion.", "A label such as Cs1 counts that element's sites, in the structure's order.", "The formation energy is relative to bcc Cs, fcc Pt and rhombohedral Sb.", "Our list of phases has no other structure of this formula, so none was compared.", "Without spin–orbit coupling, a narrow gap in r²SCAN+rVV10 of a compound of Sb, Te, Hg or Tl can be too wide as well as too narrow."], "structure": {"cell": {"a": 7.438, "b": 15.009, "c": 6.873}, "sites": [["Cs", "4c", 0, 0.1972, 0.25], ["Cs", "4c", 0, 0.6042, 0.25], ["Pt", "4a", 0, 0, 0], ["Sb", "8g", 0.1884, 0.9015, 0.25]], "relaxed_in": "r²SCAN+rVV10", "before_relaxation": {"source": "a calculated one from the Materials Project", "space_group": "Cmcm", "cell": {"a": 7.652, "b": 15.03, "c": 7.011}, "sites": [["Cs", "4c", 0, 0.1976, 0.25], ["Cs", "4c", 0, 0.6031, 0.25], ["Pt", "4a", 0, 0, 0], ["Sb", "8g", 0.1837, 0.904, 0.25]]}}, "values": {"formation_energy_eV_per_atom": -0.61, "energy_above_hull_meV_per_atom": 0, "cohesive_energy_eV_per_atom": 3.26, "band_gap_eV": 0.91, "gap_is_direct": false, "least_direct_gap_eV": 0.99, "density_g_per_cm3": 6.1, "volume_Å3_per_atom": 38.36, "magnetic_order": "none", "formation_energy_with_spin_orbit_eV_per_atom": -0.592, "band_gap_with_spin_orbit_eV": 0.86, "least_direct_gap_with_spin_orbit_eV": 0.91, "dimensions_of_bonding": 3, "is_polar": false, "nearest_neighbours_Å": {"Pt–Sb": 2.67, "Cs–Pt": 3.42, "Cs–Sb": 3.82}, "neighbours": {"Cs1": "2 Pt at 3.42 Å (60° apart), 6 Sb (2 at 3.84 and 4 at 4.00 Å) and 4 Cs (2 at 3.97 and 2 at 4.55 Å) [2 more Sb at 4.65 Å]", "Cs2": "8 Sb (2 at 3.82, 4 at 4.15 and 2 at 4.68 Å), 6 Cs (2 at 3.97, 2 at 4.55 and 2 at 4.65 Å) and 4 Pt at 4.38 Å", "Pt": "4 Sb at 2.67 Å, 2 Cs at 3.42 Å and 2 Pt at 3.44 Å", "Sb": "2 Pt at 2.67 Å, 1 Sb at 2.80 Å and 8 Cs (6 at 3.82 to 4.15 and 2 at 4.65 to 4.68 Å) [3 more Sb at 4.53 to 4.63 Å]"}, "lowest_mixture_of_other_formulas": [{"formula": "CsPtSb", "space_group": "P2_1/c", "share_of_atoms": 0.6, "formation_energy_eV_per_atom": -0.568, "structure_is_from": "OQMD"}, {"formula": "CsSb", "space_group": "P2_12_12_1", "share_of_atoms": 0.4, "formation_energy_eV_per_atom": -0.621, "structure_is_from": "the Materials Project"}], "energy_above_that_mixture_meV_per_atom": -21}, "notes_on_the_results": {"notes": ["The relaxed crystal is itself among the listed phases, one from the Materials Project, and the Materials Project or the COD lists a sample in its space group.", "No moments survive from a start with parallel spins.", "The band gap is indirect, from a point near k = (0.03, 0.06, 0.46) to a point near k = (0.54, 0.02, 0.34). The least direct gap lies at a point near k = (0.54, 0.02, 0.34). Here k is in the reciprocal axes of the conventional cell."]}, "run_times": {"relaxation_and_ground_state": ["Our DFT code, r²SCAN+rVV10 single point, 2 runs (10 atoms, 36 k-points): 10 s and 20 s (spin-polarised) on 4 vCPUs (AMD EPYC).", "Our DFT code, r²SCAN+rVV10 relaxation, 2 runs (10 atoms): 13 s (36 k-points, 8 steps) and 13 s (96 k-points, 4 steps) on 16 vCPUs (AMD EPYC).", "Our DFT code, r²SCAN+rVV10 single point with band energies, 3 runs (10 atoms, 72 k-points): from 11 s (bands at 50 k-points) to 14 s (bands at 40 k-points) on 16 vCPUs (AMD EPYC), summing to 37 s.", "Our DFT code, r²SCAN+rVV10+SOC single point with band energies (10 atoms, 36 k-points, bands at 11 k-points): 13 s on 16 vCPUs (AMD EPYC).", "Together these used 22 vCPU-minutes."]}}